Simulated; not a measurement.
{"material": "amorphous Ti₀.₈Sc₀.₂O₁.₉ on GaN", "family": "amorphous insulators on GaN and silicon carbide", "design": {"channel": "GaN", "host": "Ti", "guest": "Sc", "share": 0.2, "nitrogen": 0}, "what": "one periodic stack of amorphous Ti₀.₈Sc₀.₂O₁.₉ and GaN(0001), with two interfaces", "formula": "Ga120Sc8Ti32H18N120O85", "method": "Quenched from the melt with the learned potential PET-MAD, and partly relaxed in r²SCAN with the channel's inner planes held. The barriers use this stack's line-up, HSE06 edges for the channel, and dielectric-dependent PBE0 edges for the vibrating glass. The channel is two mirrored halves, whose backs are capped with hydrogen and face each other across a gap.", "check_against_measurements": {"summary": "Barriers for holes were compared with 18 photoemission values from three groups, mostly of simple oxides on GaN. A change of insulator within one group's values was 0.63 eV off, against 1.03 eV for predicting no change, but among the metal oxides alone it was hardly better than predicting no change. Barriers for electrons failed the same check (1.6 eV off, no better than no change), and oxynitrides, the interface's own dipole and the other properties are unchecked.", "properties": {"barrier for holes": {"bar": "missed, with an error in a change of 0.63 eV, where 0.5 was allowed and predicting no change gives 1.03", "least_change_taken_as_resolved": "0.65 eV"}}, "failed": {"barrier for electrons": "an error in a change of 1.63 eV, against a bar of 0.50 and 1.60 for predicting no change"}}, "known_limit": "Against 12 measured cases on GaN and SiC, ten of this method's conduction edges were within about 0.8 eV, as often high as low. MgO's was about 3 eV too low, and that of an oxide of Al and Ti 1.5 eV too high. So a change in the barrier for electrons between insulators was no better than predicting none.", "caveats": ["By our own rule, a cell is partly crystallised if its cations' strongest Bragg peak is over half a perfect crystal's. Glassy ones have 0.15 to 0.4 of it, and some lie between.", "The hybrid's gaps of these glasses can miss those of real films by about 2 eV either way. Silica's is 9.9 eV against a measured 8.9 (Afanas'ev and Stesmans, 2000), and MgO's barriers on GaN are 2.3 eV for holes and 0.1 for electrons, against a measured 1.2 and 2.8 (Supardan and colleagues, 2019)."], "against_photoemission": "This very pair wasn't compared. In the check's TiO₂ on GaN, the insulator's conduction edge over the channel's valence edge is 0.53 eV above one group's measured value, and the barrier for holes is 0.34 eV above one group's measured value. This design may miss by another amount.", "quench_ps": 14.1, "partly_crystallised": false, "strongest_bragg_peak_of_the_cations": 0.238, "barriers_ev": {"electrons": 0.717, "holes": 0.901}, "r2scan_gap_at_one_k_point_ev": 2.365, "largest_force_left_ev_angstrom": 0.1, "structure_from_learned_potential": {"lattice_angstrom": [[9.567, 5.524, 0.0], [-9.567, 5.524, 0.0], [0.0, 0.0, 46.717]], "sites_fractional": [["Ga", 0.9985, 0.4993, 0.5996], ["Ga", 0.1684, 0.8366, 0.5998], ["Ga", 0.0025, 0.9986, 0.6019], ["Ga", 0.162, 0.3353, 0.6013], ["Ga", 0.335, 0.6701, 0.5986], ["Ga", 0.3325, 0.1697, 0.6011], ["Ga", 0.497, 0.5025, 0.6019], ["Ga", 0.6661, 0.8338, 0.5998], ["Ga", 0.5018, 0.0031, 0.5978], ["Ga", 0.6665, 0.337, 0.6006], ["Ga", 0.834, 0.6671, 0.6002], ["Ga", 0.831, 0.166, 0.601], ["N", 0.1656, 0.6674, 0.587], ["N", 0.334, 0.005, 0.5861], ["N", 0.1641, 0.1691, 0.5877], ["N", 0.3302, 0.4996, 0.5869], ["N", 0.5028, 0.8358, 0.5852], ["N", 0.4986, 0.3368, 0.5879], ["N", 0.6652, 0.6652, 0.5872], ["N", 0.8354, 0.9996, 0.5879], ["N", 0.6683, 0.1716, 0.5867], ["N", 0.834, 0.5015, 0.5862], ["N", 0.0008, 0.8333, 0.5865], ["N", 0.9968, 0.3322, 0.5868], ["Ga", 0.1662, 0.6667, 0.5449], ["Ga", 0.3331, 0.001, 0.5447], ["Ga", 0.1662, 0.167, 0.5456], ["Ga", 0.333, 0.4994, 0.5451], ["Ga", 0.5007, 0.8335, 0.5441], ["Ga", 0.4998, 0.3339, 0.5456], ["Ga", 0.6663, 0.6659, 0.5452], ["Ga", 0.8341, 0.9999, 0.5455], ["Ga", 0.6675, 0.168, 0.5449], ["Ga", 0.8334, 0.5002, 0.5448], ["Ga", 0.0001, 0.8335, 0.545], ["Ga", 0.9997, 0.3329, 0.5451], ["N", 0.0, 0.5, 0.5313], ["N", 0.1667, 0.8333, 0.5313], ["N", 0.0, 0.0, 0.5313], ["N", 0.1667, 0.3333, 0.5313], ["N", 0.3333, 0.6667, 0.5313], ["N", 0.3333, 0.1667, 0.5313], ["N", 0.5, 0.5, 0.5313], ["N", 0.6667, 0.8333, 0.5313], ["N", 0.5, 0.0, 0.5313], ["N", 0.6667, 0.3333, 0.5313], ["N", 0.8333, 0.6667, 0.5313], ["N", 0.8333, 0.1667, 0.5313], ["Ga", 0.0, 0.5, 0.4894], ["Ga", 0.1667, 0.8333, 0.4894], ["Ga", 0.0, 0.0, 0.4894], ["Ga", 0.1667, 0.3333, 0.4894], ["Ga", 0.3333, 0.6667, 0.4894], ["Ga", 0.3333, 0.1667, 0.4894], ["Ga", 0.5, 0.5, 0.4894], ["Ga", 0.6667, 0.8333, 0.4894], ["Ga", 0.5, 0.0, 0.4894], ["Ga", 0.6667, 0.3333, 0.4894], ["Ga", 0.8333, 0.6667, 0.4894], ["Ga", 0.8333, 0.1667, 0.4894], ["N", 0.1667, 0.6667, 0.4757], ["N", 0.3333, 1.0, 0.4757], ["N", 0.1667, 0.1667, 0.4757], ["N", 0.3333, 0.5, 0.4757], ["N", 0.5, 0.8333, 0.4757], ["N", 0.5, 0.3333, 0.4757], ["N", 0.6667, 0.6667, 0.4757], ["N", 0.8333, 1.0, 0.4757], ["N", 0.6667, 0.1667, 0.4757], ["N", 0.8333, 0.5, 0.4757], ["N", 0.0, 0.8333, 0.4757], ["N", 1.0, 0.3333, 0.4757], ["Ga", 0.1667, 0.6667, 0.4338], ["Ga", 0.3333, 1.0, 0.4338], ["Ga", 0.1667, 0.1667, 0.4338], ["Ga", 0.3333, 0.5, 0.4338], ["Ga", 0.5, 0.8333, 0.4338], ["Ga", 0.5, 0.3333, 0.4338], ["Ga", 0.6667, 0.6667, 0.4338], ["Ga", 0.8333, 1.0, 0.4338], ["Ga", 0.6667, 0.1667, 0.4338], ["Ga", 0.8333, 0.5, 0.4338], ["Ga", 0.0, 0.8333, 0.4338], ["Ga", 1.0, 0.3333, 0.4338], ["N", 0.0, 0.5, 0.4201], ["N", 0.1667, 0.8333, 0.4201], ["N", 0.0, 0.0, 0.4201], ["N", 0.1667, 0.3333, 0.4201], ["N", 0.3333, 0.6667, 0.4201], ["N", 0.3333, 0.1667, 0.4201], ["N", 0.5, 0.5, 0.4201], ["N", 0.6667, 0.8333, 0.4201], ["N", 0.5, 0.0, 0.4201], ["N", 0.6667, 0.3333, 0.4201], ["N", 0.8333, 0.6667, 0.4201], ["N", 0.8333, 0.1667, 0.4201], ["Ga", 0.0, 0.5, 0.3782], ["Ga", 0.1667, 0.8333, 0.3782], ["Ga", 0.0, 0.0, 0.3782], ["Ga", 0.1667, 0.3333, 0.3782], ["Ga", 0.3333, 0.6667, 0.3782], ["Ga", 0.3333, 0.1667, 0.3782], ["Ga", 0.5, 0.5, 0.3782], ["Ga", 0.6667, 0.8333, 0.3782], ["Ga", 0.5, 0.0, 0.3782], ["Ga", 0.6667, 0.3333, 0.3782], ["Ga", 0.8333, 0.6667, 0.3782], ["Ga", 0.8333, 0.1667, 0.3782], ["N", 0.1667, 0.6667, 0.3645], ["N", 0.3333, 1.0, 0.3645], ["N", 0.1667, 0.1667, 0.3645], ["N", 0.3333, 0.5, 0.3645], ["N", 0.5, 0.8333, 0.3645], ["N", 0.5, 0.3333, 0.3645], ["N", 0.6667, 0.6667, 0.3645], ["N", 0.8333, 1.0, 0.3645], ["N", 0.6667, 0.1667, 0.3645], ["N", 0.8333, 0.5, 0.3645], ["N", 0.0, 0.8333, 0.3645], ["N", 1.0, 0.3333, 0.3645], ["H", 0.3333, 1.0, 0.3427], ["H", 0.1667, 0.1667, 0.3427], ["H", 0.3333, 0.5, 0.3427], ["H", 0.5, 0.8333, 0.3427], ["H", 0.6667, 0.6667, 0.3427], ["H", 0.6667, 0.1667, 0.3427], ["H", 0.8333, 0.5, 0.3427], ["H", 0.0, 0.8333, 0.3427], ["H", 1.0, 0.3333, 0.3427], ["Ga", 0.9963, 0.4965, 0.0004], ["Ga", 0.1611, 0.8264, 0.0], ["Ga", 0.9966, 0.9977, 0.0013], ["Ga", 0.1634, 0.3306, 0.0004], ["Ga", 0.323, 0.6593, 0.9995], ["Ga", 0.3267, 0.1602, 0.9997], ["Ga", 0.4986, 0.4995, 0.9982], ["Ga", 0.6647, 0.8347, 0.0007], ["Ga", 0.49, 0.9969, 0.9992], ["Ga", 0.6641, 0.3346, 0.9983], ["Ga", 0.8318, 0.6672, 0.9997], ["Ga", 0.8304, 0.1656, 0.002], ["N", 0.1613, 0.6624, 0.0144], ["N", 0.326, 0.9947, 0.0144], ["N", 0.1632, 0.1646, 0.0137], ["N", 0.3319, 0.4976, 0.0129], ["N", 0.4932, 0.8294, 0.0128], ["N", 0.4943, 0.3297, 0.0125], ["N", 0.6644, 0.667, 0.0132], ["N", 0.8304, 0.999, 0.015], ["N", 0.66, 0.1648, 0.0123], ["N", 0.8309, 0.4995, 0.0134], ["N", 0.9982, 0.8317, 0.0138], ["N", 0.9977, 0.332, 0.0148], ["Ga", 0.1663, 0.6664, 0.0557], ["Ga", 0.3324, 0.9992, 0.0556], ["Ga", 0.1665, 0.1665, 0.0555], ["Ga", 0.3337, 0.5, 0.055], ["Ga", 0.499, 0.8329, 0.055], ["Ga", 0.4992, 0.3328, 0.0547], ["Ga", 0.6664, 0.6665, 0.0552], ["Ga", 0.833, 0.9997, 0.0562], ["Ga", 0.6652, 0.1666, 0.055], ["Ga", 0.8331, 0.4999, 0.0552], ["Ga", 0.0, 0.8328, 0.0555], ["Ga", 0.0002, 0.3337, 0.056], ["N", 0.0, 0.5, 0.0693], ["N", 0.1667, 0.8333, 0.0693], ["N", 0.0, 0.0, 0.0693], ["N", 0.1667, 0.3333, 0.0693], ["N", 0.3333, 0.6667, 0.0693], ["N", 0.3333, 0.1667, 0.0693], ["N", 0.5, 0.5, 0.0693], ["N", 0.6667, 0.8333, 0.0693], ["N", 0.5, 0.0, 0.0693], ["N", 0.6667, 0.3333, 0.0693], ["N", 0.8333, 0.6667, 0.0693], ["N", 0.8333, 0.1667, 0.0693], ["Ga", 0.0, 0.5, 0.1112], ["Ga", 0.1667, 0.8333, 0.1112], ["Ga", 0.0, 0.0, 0.1112], ["Ga", 0.1667, 0.3333, 0.1112], ["Ga", 0.3333, 0.6667, 0.1112], ["Ga", 0.3333, 0.1667, 0.1112], ["Ga", 0.5, 0.5, 0.1112], ["Ga", 0.6667, 0.8333, 0.1112], ["Ga", 0.5, 0.0, 0.1112], ["Ga", 0.6667, 0.3333, 0.1112], ["Ga", 0.8333, 0.6667, 0.1112], ["Ga", 0.8333, 0.1667, 0.1112], ["N", 0.1667, 0.6667, 0.1249], ["N", 0.3333, 1.0, 0.1249], ["N", 0.1667, 0.1667, 0.1249], ["N", 0.3333, 0.5, 0.1249], ["N", 0.5, 0.8333, 0.1249], ["N", 0.5, 0.3333, 0.1249], ["N", 0.6667, 0.6667, 0.1249], ["N", 0.8333, 1.0, 0.1249], ["N", 0.6667, 0.1667, 0.1249], ["N", 0.8333, 0.5, 0.1249], ["N", 0.0, 0.8333, 0.1249], ["N", 1.0, 0.3333, 0.1249], ["Ga", 0.1667, 0.6667, 0.1668], ["Ga", 0.3333, 1.0, 0.1668], ["Ga", 0.1667, 0.1667, 0.1668], ["Ga", 0.3333, 0.5, 0.1668], ["Ga", 0.5, 0.8333, 0.1668], ["Ga", 0.5, 0.3333, 0.1668], ["Ga", 0.6667, 0.6667, 0.1668], ["Ga", 0.8333, 1.0, 0.1668], ["Ga", 0.6667, 0.1667, 0.1668], ["Ga", 0.8333, 0.5, 0.1668], ["Ga", 0.0, 0.8333, 0.1668], ["Ga", 1.0, 0.3333, 0.1668], ["N", 0.0, 0.5, 0.1805], ["N", 0.1667, 0.8333, 0.1805], ["N", 0.0, 0.0, 0.1805], ["N", 0.1667, 0.3333, 0.1805], ["N", 0.3333, 0.6667, 0.1805], ["N", 0.3333, 0.1667, 0.1805], ["N", 0.5, 0.5, 0.1805], ["N", 0.6667, 0.8333, 0.1805], ["N", 0.5, 0.0, 0.1805], ["N", 0.6667, 0.3333, 0.1805], ["N", 0.8333, 0.6667, 0.1805], ["N", 0.8333, 0.1667, 0.1805], ["Ga", 0.0, 0.5, 0.2224], ["Ga", 0.1667, 0.8333, 0.2224], ["Ga", 0.0, 0.0, 0.2224], ["Ga", 0.1667, 0.3333, 0.2224], ["Ga", 0.3333, 0.6667, 0.2224], ["Ga", 0.3333, 0.1667, 0.2224], ["Ga", 0.5, 0.5, 0.2224], ["Ga", 0.6667, 0.8333, 0.2224], ["Ga", 0.5, 0.0, 0.2224], ["Ga", 0.6667, 0.3333, 0.2224], ["Ga", 0.8333, 0.6667, 0.2224], ["Ga", 0.8333, 0.1667, 0.2224], ["N", 0.1667, 0.6667, 0.2361], ["N", 0.3333, 1.0, 0.2361], ["N", 0.1667, 0.1667, 0.2361], ["N", 0.3333, 0.5, 0.2361], ["N", 0.5, 0.8333, 0.2361], ["N", 0.5, 0.3333, 0.2361], ["N", 0.6667, 0.6667, 0.2361], ["N", 0.8333, 1.0, 0.2361], ["N", 0.6667, 0.1667, 0.2361], ["N", 0.8333, 0.5, 0.2361], ["N", 0.0, 0.8333, 0.2361], ["N", 1.0, 0.3333, 0.2361], ["H", 0.3333, 1.0, 0.2579], ["H", 0.1667, 0.1667, 0.2579], ["H", 0.3333, 0.5, 0.2579], ["H", 0.5, 0.8333, 0.2579], ["H", 0.6667, 0.6667, 0.2579], ["H", 0.6667, 0.1667, 0.2579], ["H", 0.8333, 0.5, 0.2579], ["H", 0.0, 0.8333, 0.2579], ["H", 1.0, 0.3333, 0.2579], ["O", 0.9817, 0.4823, 0.6399], ["O", 0.8622, 0.9901, 0.6856], ["O", 0.041, 0.841, 0.7475], ["O", 0.1413, 0.5111, 0.739], ["O", 0.8388, 0.8868, 0.9135], ["Ti", 0.5654, 0.5956, 0.7235], ["O", 0.1876, 0.1531, 0.6862], ["O", 0.8435, 0.6625, 0.6397], ["O", 0.9622, 0.9726, 0.962], ["O", 0.059, 0.6302, 0.793], ["O", 0.8272, 0.3814, 0.6894], ["Sc", 0.8637, 0.0261, 0.8793], ["O", 0.2061, 0.8636, 0.639], ["O", 0.3264, 0.1749, 0.8642], ["Ti", 0.0365, 0.713, 0.7089], ["O", 0.1928, 0.2782, 0.7387], ["Ti", 0.8071, 0.1149, 0.6768], ["Ti", 0.2447, 0.4833, 0.8231], ["Ti", 0.6383, 0.4798, 0.9379], ["O", 0.9368, 0.1675, 0.9141], ["Ti", 0.2775, 0.6536, 0.711], ["O", 0.3073, 0.9566, 0.7907], ["O", 0.7617, 0.8957, 0.8449], ["O", 0.0129, 0.4835, 0.9611], ["O", 0.6184, 0.0405, 0.8099], ["O", 0.4854, 0.9942, 0.7504], ["O", 0.2714, 0.8547, 0.8616], ["O", 0.2697, 0.6558, 0.8249], ["Ti", 0.725, 0.2372, 0.8442], ["Ti", 0.8809, 0.8516, 0.7603], ["O", 0.6396, 0.0575, 0.6949], ["O", 0.5836, 0.2595, 0.8252], ["Ti", 0.0117, 0.3218, 0.9426], ["Ti", 0.0094, 0.4949, 0.7696], ["O", 0.091, 0.4663, 0.9126], ["O", 0.5668, 0.7417, 0.7995], ["Ti", 0.2729, 0.9708, 0.9396], ["O", 0.9223, 0.0136, 0.746], ["O", 0.1486, 0.4241, 0.7873], ["Sc", 0.4416, 0.2941, 0.7375], ["O", 0.886, 0.8608, 0.7984], ["O", 0.0208, 0.9674, 0.6407], ["O", 0.535, 0.2429, 0.7731], ["Ti", 0.4757, 0.2121, 0.8835], ["Ti", 0.5036, 0.6873, 0.6593], ["O", 0.4933, 0.8352, 0.8543], ["O", 0.4008, 0.6159, 0.7318], ["O", 0.0492, 0.8698, 0.689], ["O", 0.1115, 0.6191, 0.6869], ["O", 0.3587, 0.702, 0.6375], ["Ti", 0.1491, 0.6403, 0.934], ["Ti", 0.8316, 0.493, 0.6588], ["Sc", 0.4766, 0.8281, 0.9422], ["Ti", 0.2325, 0.9181, 0.7538], ["O", 0.8366, 0.3605, 0.8155], ["Ti", 0.4946, 0.0674, 0.7861], ["O", 0.5366, 0.3574, 0.908], ["O", 0.3083, 0.0799, 0.7357], ["O", 0.3023, 0.6568, 0.9599], ["Sc", 0.9974, 0.3832, 0.8744], ["O", 0.7896, 0.3818, 0.874], ["O", 0.4211, 0.7801, 0.6864], ["Sc", 0.036, 0.1267, 0.7137], ["O", 0.8316, 0.6755, 0.9601], ["O", 0.3036, 0.7836, 0.9148], ["Sc", 0.319, 0.3465, 0.6684], ["O", 0.4646, 0.5168, 0.6417], ["O", 0.8338, 0.6692, 0.8536], ["O", 0.6258, 0.6899, 0.6895], ["Sc", 0.1839, 0.9779, 0.8728], ["Ti", 0.8404, 0.0022, 0.943], ["Ti", 0.8656, 0.5724, 0.8804], ["O", 0.5238, 0.5143, 0.9591], ["O", 0.1431, 0.7965, 0.9597], ["Ti", 0.694, 0.3732, 0.796], ["O", 0.1417, 0.3832, 0.8517], ["Ti", 0.3631, 0.8709, 0.657], ["O", 0.1485, 0.3518, 0.6412], ["O", 0.3514, 0.9956, 0.6833], ["O", 0.6819, 0.373, 0.6395], ["Ti", 0.0794, 0.4257, 0.6688], ["O", 0.6883, 0.5335, 0.7993], ["O", 0.8204, 0.1524, 0.64], ["O", 0.5035, 0.9918, 0.6368], ["O", 0.6564, 0.8076, 0.6397], ["O", 0.6996, 0.7239, 0.7484], ["O", 0.5788, 0.2452, 0.7159], ["O", 0.3135, 0.178, 0.6405], ["O", 0.4386, 0.4603, 0.7633], ["Ti", 0.9259, 0.7767, 0.9286], ["O", 0.5633, 0.1098, 0.8687], ["Ti", 0.6114, 0.8794, 0.8256], ["O", 0.5826, 0.9254, 0.9071], ["Ti", 0.452, 0.9223, 0.883], ["O", 0.1478, 0.3205, 0.9609], ["O", 0.8505, 0.6193, 0.6924], ["Ti", 0.2543, 0.4416, 0.7537], ["O", 0.8081, 0.3673, 0.7613], ["O", 0.9838, 0.2633, 0.6915], ["O", 0.083, 0.8499, 0.8331], ["O", 0.0086, 0.9917, 0.8629], ["O", 0.1106, 0.9263, 0.9154], ["Sc", 0.8534, 0.804, 0.6698], ["Ti", 0.913, 0.8437, 0.8364], ["O", 0.8532, 0.1709, 0.9627], ["Ti", 0.1845, 0.016, 0.6628], ["O", 0.0022, 0.6605, 0.9119], ["Ti", 0.4968, 0.062, 0.7123], ["O", 0.2313, 0.7872, 0.7276], ["O", 0.4413, 0.9698, 0.9604], ["O", 0.6751, 0.3699, 0.9598], ["O", 0.6684, 0.8764, 0.9615], ["O", 0.2889, 0.1061, 0.9616], ["O", 0.0314, 0.5824, 0.8592], ["O", 0.4387, 0.4123, 0.7035], ["O", 0.651, 0.4827, 0.7341], ["O", 0.9539, 0.5778, 0.7374], ["Ti", 0.1512, 0.7217, 0.8355], ["O", 0.8488, 0.1835, 0.8585], ["Ti", 0.5457, 0.569, 0.7945], ["Ti", 0.7734, 0.4275, 0.7244], ["O", 0.254, 0.4973, 0.6847], ["O", 0.4083, 0.4778, 0.82], ["O", 0.767, 0.6153, 0.9086], ["O", 0.3773, 0.047, 0.905]]}, "structure_after_r2scan": {"lattice_angstrom": [[9.567, 5.524, 0.0], [-9.567, 5.524, 0.0], [0.0, 0.0, 46.717]], "sites_fractional": [["Ga", 0.0026, 0.5006, 0.5997], ["Ga", 0.1721, 0.8378, 0.5999], ["Ga", 0.0063, 0.0002, 0.6019], ["Ga", 0.1669, 0.3372, 0.6015], ["Ga", 0.3385, 0.671, 0.5989], ["Ga", 0.3366, 0.1714, 0.6007], ["Ga", 0.5011, 0.5044, 0.6017], ["Ga", 0.6699, 0.8355, 0.5995], ["Ga", 0.5052, 0.004, 0.5979], ["Ga", 0.6707, 0.3384, 0.6012], ["Ga", 0.8379, 0.6683, 0.6008], ["Ga", 0.8358, 0.1672, 0.6008], ["N", 0.1694, 0.6689, 0.587], ["N", 0.3377, 0.0062, 0.5861], ["N", 0.1678, 0.1705, 0.5877], ["N", 0.3344, 0.5014, 0.5868], ["N", 0.5058, 0.8368, 0.5851], ["N", 0.5034, 0.3387, 0.5879], ["N", 0.6696, 0.6669, 0.5873], ["N", 0.8392, 0.0009, 0.5876], ["N", 0.6722, 0.1728, 0.5869], ["N", 0.8376, 0.5027, 0.5864], ["N", 0.0042, 0.8344, 0.5867], ["N", 0.0012, 0.334, 0.5868], ["Ga", 0.1667, 0.667, 0.545], ["Ga", 0.3336, 0.0011, 0.5447], ["Ga", 0.1664, 0.1671, 0.5456], ["Ga", 0.3334, 0.4996, 0.5451], ["Ga", 0.5009, 0.8336, 0.5441], ["Ga", 0.5005, 0.3343, 0.5456], ["Ga", 0.6669, 0.6661, 0.5453], ["Ga", 0.8346, 0.0002, 0.5454], ["Ga", 0.668, 0.1683, 0.5451], ["Ga", 0.8339, 0.5005, 0.545], ["Ga", 0.0003, 0.8334, 0.5451], ["Ga", 0.0004, 0.3333, 0.5451], ["N", 0.0, 0.5, 0.5313], ["N", 0.1667, 0.8333, 0.5313], ["N", 0.0, 0.0, 0.5313], ["N", 0.1667, 0.3333, 0.5313], ["N", 0.3333, 0.6667, 0.5313], ["N", 0.3333, 0.1667, 0.5313], ["N", 0.5, 0.5, 0.5313], ["N", 0.6667, 0.8333, 0.5313], ["N", 0.5, 0.0, 0.5313], ["N", 0.6667, 0.3333, 0.5313], ["N", 0.8333, 0.6667, 0.5313], ["N", 0.8333, 0.1667, 0.5313], ["Ga", 0.0, 0.5, 0.4894], ["Ga", 0.1667, 0.8333, 0.4894], ["Ga", 0.0, 0.0, 0.4894], ["Ga", 0.1667, 0.3333, 0.4894], ["Ga", 0.3333, 0.6667, 0.4894], ["Ga", 0.3333, 0.1667, 0.4894], ["Ga", 0.5, 0.5, 0.4894], ["Ga", 0.6667, 0.8333, 0.4894], ["Ga", 0.5, 0.0, 0.4894], ["Ga", 0.6667, 0.3333, 0.4894], ["Ga", 0.8333, 0.6667, 0.4894], ["Ga", 0.8333, 0.1667, 0.4894], ["N", 0.1667, 0.6667, 0.4757], ["N", 0.3333, 1.0, 0.4757], ["N", 0.1667, 0.1667, 0.4757], ["N", 0.3333, 0.5, 0.4757], ["N", 0.5, 0.8333, 0.4757], ["N", 0.5, 0.3333, 0.4757], ["N", 0.6667, 0.6667, 0.4757], ["N", 0.8333, 1.0, 0.4757], ["N", 0.6667, 0.1667, 0.4757], ["N", 0.8333, 0.5, 0.4757], ["N", 0.0, 0.8333, 0.4757], ["N", 1.0, 0.3333, 0.4757], ["Ga", 0.1667, 0.6667, 0.4338], ["Ga", 0.3333, 1.0, 0.4338], ["Ga", 0.1667, 0.1667, 0.4338], ["Ga", 0.3333, 0.5, 0.4338], ["Ga", 0.5, 0.8333, 0.4338], ["Ga", 0.5, 0.3333, 0.4338], ["Ga", 0.6667, 0.6667, 0.4338], ["Ga", 0.8333, 1.0, 0.4338], ["Ga", 0.6667, 0.1667, 0.4338], ["Ga", 0.8333, 0.5, 0.4338], ["Ga", 0.0, 0.8333, 0.4338], ["Ga", 1.0, 0.3333, 0.4338], ["N", 0.0, 0.5, 0.4201], ["N", 0.1667, 0.8333, 0.4201], ["N", 0.0, 0.0, 0.4201], ["N", 0.1667, 0.3333, 0.4201], ["N", 0.3333, 0.6667, 0.4201], ["N", 0.3333, 0.1667, 0.4201], ["N", 0.5, 0.5, 0.4201], ["N", 0.6667, 0.8333, 0.4201], ["N", 0.5, 0.0, 0.4201], ["N", 0.6667, 0.3333, 0.4201], ["N", 0.8333, 0.6667, 0.4201], ["N", 0.8333, 0.1667, 0.4201], ["Ga", 0.0, 0.5, 0.3782], ["Ga", 0.1667, 0.8333, 0.3782], ["Ga", 0.0, 0.0, 0.3782], ["Ga", 0.1667, 0.3333, 0.3782], ["Ga", 0.3333, 0.6667, 0.3782], ["Ga", 0.3333, 0.1667, 0.3782], ["Ga", 0.5, 0.5, 0.3782], ["Ga", 0.6667, 0.8333, 0.3782], ["Ga", 0.5, 0.0, 0.3782], ["Ga", 0.6667, 0.3333, 0.3782], ["Ga", 0.8333, 0.6667, 0.3782], ["Ga", 0.8333, 0.1667, 0.3782], ["N", 0.1667, 0.6667, 0.3645], ["N", 0.3333, 1.0, 0.3645], ["N", 0.1667, 0.1667, 0.3645], ["N", 0.3333, 0.5, 0.3645], ["N", 0.5, 0.8333, 0.3645], ["N", 0.5, 0.3333, 0.3645], ["N", 0.6667, 0.6667, 0.3645], ["N", 0.8333, 1.0, 0.3645], ["N", 0.6667, 0.1667, 0.3645], ["N", 0.8333, 0.5, 0.3645], ["N", 0.0, 0.8333, 0.3645], ["N", 1.0, 0.3333, 0.3645], ["H", 0.3333, 1.0, 0.3427], ["H", 0.1667, 0.1667, 0.3427], ["H", 0.3333, 0.5, 0.3427], ["H", 0.5, 0.8333, 0.3427], ["H", 0.6667, 0.6667, 0.3427], ["H", 0.6667, 0.1667, 0.3427], ["H", 0.8333, 0.5, 0.3427], ["H", 0.0, 0.8333, 0.3427], ["H", 1.0, 0.3333, 0.3427], ["Ga", 0.9965, 0.495, 0.0006], ["Ga", 0.1615, 0.8256, 0.0009], ["Ga", 0.9964, 0.996, 0.001], ["Ga", 0.1638, 0.33, 0.0007], ["Ga", 0.3246, 0.6594, 0.9999], ["Ga", 0.3271, 0.1592, 0.9998], ["Ga", 0.4993, 0.5, 0.9989], ["Ga", 0.6645, 0.8345, 0.0002], ["Ga", 0.4907, 0.9956, 0.9993], ["Ga", 0.6644, 0.3349, 0.9986], ["Ga", 0.832, 0.6665, 0.0001], ["Ga", 0.831, 0.1654, 0.0019], ["N", 0.1618, 0.6612, 0.0146], ["N", 0.327, 0.9942, 0.0146], ["N", 0.163, 0.163, 0.0136], ["N", 0.3319, 0.4969, 0.0132], ["N", 0.4943, 0.8293, 0.0131], ["N", 0.4943, 0.3294, 0.0126], ["N", 0.6656, 0.668, 0.0135], ["N", 0.8309, 0.9983, 0.0147], ["N", 0.6606, 0.1646, 0.0122], ["N", 0.8316, 0.4993, 0.0136], ["N", 0.9982, 0.8311, 0.0141], ["N", 0.9982, 0.3309, 0.015], ["Ga", 0.1662, 0.666, 0.0559], ["Ga", 0.3326, 0.9993, 0.0557], ["Ga", 0.1664, 0.1663, 0.0554], ["Ga", 0.3336, 0.4998, 0.0552], ["Ga", 0.4991, 0.8329, 0.0551], ["Ga", 0.4992, 0.3329, 0.0548], ["Ga", 0.6667, 0.6671, 0.0552], ["Ga", 0.833, 0.9996, 0.056], ["Ga", 0.6653, 0.1666, 0.0549], ["Ga", 0.8333, 0.5, 0.0553], ["Ga", 0.9998, 0.8329, 0.0557], ["Ga", 0.0002, 0.3335, 0.0561], ["N", 0.0, 0.5, 0.0693], ["N", 0.1667, 0.8333, 0.0693], ["N", 0.0, 0.0, 0.0693], ["N", 0.1667, 0.3333, 0.0693], ["N", 0.3333, 0.6667, 0.0693], ["N", 0.3333, 0.1667, 0.0693], ["N", 0.5, 0.5, 0.0693], ["N", 0.6667, 0.8333, 0.0693], ["N", 0.5, 0.0, 0.0693], ["N", 0.6667, 0.3333, 0.0693], ["N", 0.8333, 0.6667, 0.0693], ["N", 0.8333, 0.1667, 0.0693], ["Ga", 0.0, 0.5, 0.1112], ["Ga", 0.1667, 0.8333, 0.1112], ["Ga", 0.0, 0.0, 0.1112], ["Ga", 0.1667, 0.3333, 0.1112], ["Ga", 0.3333, 0.6667, 0.1112], ["Ga", 0.3333, 0.1667, 0.1112], ["Ga", 0.5, 0.5, 0.1112], ["Ga", 0.6667, 0.8333, 0.1112], ["Ga", 0.5, 0.0, 0.1112], ["Ga", 0.6667, 0.3333, 0.1112], ["Ga", 0.8333, 0.6667, 0.1112], ["Ga", 0.8333, 0.1667, 0.1112], ["N", 0.1667, 0.6667, 0.1249], ["N", 0.3333, 1.0, 0.1249], ["N", 0.1667, 0.1667, 0.1249], ["N", 0.3333, 0.5, 0.1249], ["N", 0.5, 0.8333, 0.1249], ["N", 0.5, 0.3333, 0.1249], ["N", 0.6667, 0.6667, 0.1249], ["N", 0.8333, 1.0, 0.1249], ["N", 0.6667, 0.1667, 0.1249], ["N", 0.8333, 0.5, 0.1249], ["N", 0.0, 0.8333, 0.1249], ["N", 1.0, 0.3333, 0.1249], ["Ga", 0.1667, 0.6667, 0.1668], ["Ga", 0.3333, 1.0, 0.1668], ["Ga", 0.1667, 0.1667, 0.1668], ["Ga", 0.3333, 0.5, 0.1668], ["Ga", 0.5, 0.8333, 0.1668], ["Ga", 0.5, 0.3333, 0.1668], ["Ga", 0.6667, 0.6667, 0.1668], ["Ga", 0.8333, 1.0, 0.1668], ["Ga", 0.6667, 0.1667, 0.1668], ["Ga", 0.8333, 0.5, 0.1668], ["Ga", 0.0, 0.8333, 0.1668], ["Ga", 1.0, 0.3333, 0.1668], ["N", 0.0, 0.5, 0.1805], ["N", 0.1667, 0.8333, 0.1805], ["N", 0.0, 0.0, 0.1805], ["N", 0.1667, 0.3333, 0.1805], ["N", 0.3333, 0.6667, 0.1805], ["N", 0.3333, 0.1667, 0.1805], ["N", 0.5, 0.5, 0.1805], ["N", 0.6667, 0.8333, 0.1805], ["N", 0.5, 0.0, 0.1805], ["N", 0.6667, 0.3333, 0.1805], ["N", 0.8333, 0.6667, 0.1805], ["N", 0.8333, 0.1667, 0.1805], ["Ga", 0.0, 0.5, 0.2224], ["Ga", 0.1667, 0.8333, 0.2224], ["Ga", 0.0, 0.0, 0.2224], ["Ga", 0.1667, 0.3333, 0.2224], ["Ga", 0.3333, 0.6667, 0.2224], ["Ga", 0.3333, 0.1667, 0.2224], ["Ga", 0.5, 0.5, 0.2224], ["Ga", 0.6667, 0.8333, 0.2224], ["Ga", 0.5, 0.0, 0.2224], ["Ga", 0.6667, 0.3333, 0.2224], ["Ga", 0.8333, 0.6667, 0.2224], ["Ga", 0.8333, 0.1667, 0.2224], ["N", 0.1667, 0.6667, 0.2361], ["N", 0.3333, 1.0, 0.2361], ["N", 0.1667, 0.1667, 0.2361], ["N", 0.3333, 0.5, 0.2361], ["N", 0.5, 0.8333, 0.2361], ["N", 0.5, 0.3333, 0.2361], ["N", 0.6667, 0.6667, 0.2361], ["N", 0.8333, 1.0, 0.2361], ["N", 0.6667, 0.1667, 0.2361], ["N", 0.8333, 0.5, 0.2361], ["N", 0.0, 0.8333, 0.2361], ["N", 1.0, 0.3333, 0.2361], ["H", 0.3333, 1.0, 0.2579], ["H", 0.1667, 0.1667, 0.2579], ["H", 0.3333, 0.5, 0.2579], ["H", 0.5, 0.8333, 0.2579], ["H", 0.6667, 0.6667, 0.2579], ["H", 0.6667, 0.1667, 0.2579], ["H", 0.8333, 0.5, 0.2579], ["H", 0.0, 0.8333, 0.2579], ["H", 1.0, 0.3333, 0.2579], ["O", 0.9942, 0.4891, 0.64], ["O", 0.8851, 0.9952, 0.6868], ["O", 0.0633, 0.8399, 0.7453], ["O", 0.1721, 0.531, 0.7402], ["O", 0.8434, 0.8922, 0.9127], ["Ti", 0.5892, 0.6037, 0.7226], ["O", 0.2049, 0.1581, 0.6862], ["O", 0.8516, 0.664, 0.6402], ["O", 0.9606, 0.9658, 0.9617], ["O", 0.0899, 0.6412, 0.7945], ["O", 0.8467, 0.3853, 0.6892], ["Sc", 0.8799, 0.0313, 0.8786], ["O", 0.214, 0.8658, 0.6389], ["O", 0.3323, 0.1841, 0.8673], ["Ti", 0.0578, 0.7223, 0.7099], ["O", 0.2145, 0.2983, 0.7374], ["Ti", 0.8338, 0.1208, 0.6765], ["Ti", 0.2541, 0.4784, 0.8247], ["Ti", 0.6508, 0.4966, 0.9399], ["O", 0.9413, 0.1642, 0.9149], ["Ti", 0.2968, 0.6591, 0.7103], ["O", 0.3318, 0.9521, 0.7895], ["O", 0.791, 0.9154, 0.8413], ["O", 0.0114, 0.4784, 0.9616], ["O", 0.6372, 0.9877, 0.7911], ["O", 0.4784, 0.9972, 0.7448], ["O", 0.2956, 0.8664, 0.8622], ["O", 0.2931, 0.6556, 0.8296], ["Ti", 0.7439, 0.2517, 0.8484], ["Ti", 0.9094, 0.8576, 0.7585], ["O", 0.668, 0.0656, 0.6942], ["O", 0.6148, 0.1875, 0.8172], ["Ti", 0.015, 0.3205, 0.9424], ["Ti", 0.0393, 0.5092, 0.7698], ["O", 0.0974, 0.4688, 0.9133], ["O", 0.5778, 0.7064, 0.8039], ["Ti", 0.2751, 0.9644, 0.9407], ["O", 0.9619, 0.029, 0.7484], ["O", 0.1696, 0.4354, 0.7877], ["Sc", 0.4634, 0.3003, 0.738], ["O", 0.8995, 0.8437, 0.7967], ["O", 0.0301, 0.9724, 0.6406], ["O", 0.5567, 0.24, 0.7713], ["Ti", 0.472, 0.223, 0.8899], ["Ti", 0.5161, 0.6927, 0.6591], ["O", 0.5426, 0.9092, 0.8474], ["O", 0.4261, 0.6221, 0.7314], ["O", 0.0618, 0.8697, 0.688], ["O", 0.1315, 0.6212, 0.6869], ["O", 0.3633, 0.7013, 0.6377], ["Ti", 0.15, 0.6404, 0.9353], ["Ti", 0.8426, 0.4944, 0.6589], ["Sc", 0.474, 0.8243, 0.9409], ["Ti", 0.2642, 0.9331, 0.7522], ["O", 0.8566, 0.3823, 0.8214], ["Ti", 0.52, 0.0598, 0.7842], ["O", 0.5425, 0.3814, 0.9099], ["O", 0.3068, 0.0963, 0.7383], ["O", 0.3052, 0.6555, 0.9605], ["Sc", 0.0147, 0.4074, 0.8742], ["O", 0.8088, 0.4007, 0.8773], ["O", 0.4406, 0.7889, 0.686], ["Sc", 0.0605, 0.1372, 0.7147], ["O", 0.8304, 0.673, 0.9604], ["O", 0.296, 0.7837, 0.917], ["Sc", 0.3369, 0.3531, 0.6688], ["O", 0.476, 0.5206, 0.6414], ["O", 0.8471, 0.6839, 0.8537], ["O", 0.6422, 0.6922, 0.6875], ["Sc", 0.1956, 0.9815, 0.8737], ["Ti", 0.8419, 0.0035, 0.9427], ["Ti", 0.8784, 0.5887, 0.8817], ["O", 0.5304, 0.5249, 0.9602], ["O", 0.1416, 0.7951, 0.961], ["Ti", 0.719, 0.3554, 0.7943], ["O", 0.1412, 0.3752, 0.8517], ["Ti", 0.3698, 0.8699, 0.6565], ["O", 0.1631, 0.3585, 0.6412], ["O", 0.3656, 0.0014, 0.6829], ["O", 0.6919, 0.3718, 0.64], ["Ti", 0.0971, 0.4342, 0.6689], ["O", 0.6862, 0.4946, 0.8042], ["O", 0.8409, 0.1568, 0.6397], ["O", 0.5111, 0.9916, 0.6368], ["O", 0.6644, 0.8154, 0.6392], ["O", 0.7371, 0.7442, 0.7424], ["O", 0.5984, 0.2542, 0.715], ["O", 0.3235, 0.1812, 0.64], ["O", 0.4572, 0.4604, 0.7651], ["Ti", 0.9313, 0.7849, 0.9294], ["O", 0.5788, 0.1516, 0.8725], ["Ti", 0.6373, 0.8785, 0.8199], ["O", 0.5785, 0.9217, 0.9051], ["Ti", 0.4771, 0.953, 0.8795], ["O", 0.1499, 0.3193, 0.9612], ["O", 0.8644, 0.6158, 0.6937], ["Ti", 0.2818, 0.4562, 0.7545], ["O", 0.8389, 0.3739, 0.7628], ["O", 0.005, 0.2713, 0.6918], ["O", 0.1052, 0.8585, 0.834], ["O", 0.025, 0.997, 0.8633], ["O", 0.1145, 0.9263, 0.916], ["Sc", 0.865, 0.8053, 0.6707], ["Ti", 0.9325, 0.8513, 0.8352], ["O", 0.8557, 0.1703, 0.9628], ["Ti", 0.194, 0.0205, 0.6619], ["O", 0.0053, 0.6629, 0.9136], ["Ti", 0.5214, 0.0725, 0.7083], ["O", 0.2475, 0.7921, 0.7252], ["O", 0.4427, 0.9656, 0.9607], ["O", 0.6758, 0.3742, 0.9603], ["O", 0.6669, 0.8769, 0.961], ["O", 0.2931, 0.1039, 0.9618], ["O", 0.0504, 0.6018, 0.8603], ["O", 0.4625, 0.4189, 0.7033], ["O", 0.6723, 0.4899, 0.7358], ["O", 0.9745, 0.5804, 0.7376], ["Ti", 0.1745, 0.7304, 0.8356], ["O", 0.8586, 0.1945, 0.861], ["Ti", 0.5447, 0.5317, 0.8002], ["Ti", 0.7956, 0.4394, 0.7234], ["O", 0.2738, 0.5023, 0.6847], ["O", 0.4015, 0.4449, 0.8243], ["O", 0.7756, 0.6297, 0.9087], ["O", 0.3818, 0.0468, 0.9065]]}, "definitions": "The barrier for holes is the channel's valence edge less the insulator's, and that for electrons is the insulator's conduction edge less the channel's. By our own rule, the glass's valence edge passes over one filled level for every 20 anions, which in oxides usually puts it 0.2 to 0.7 eV under the highest, and with nitrogen can put it further. Its conduction edge passes over up to as many empty levels that are spread over fewer than ten atoms.", "run_times": ["r²SCAN and HSE06 on the channel's crystal (4 atoms): 11 s on 16 vCPUs (Intel Xeon).", "melt, quench and vibrations of the glass with PET-MAD, 6 runs (116 atoms): 2,890 to 3,212 s each on 4 vCPUs (AMD EPYC).", "r²SCAN relaxation of the glass in the DFT code, 6 runs (116 atoms): 188 to 432 s each on 16 vCPUs (AMD EPYC, Intel Xeon).", "levels of the glass in the DFT code, once with HSE06 and twice with dielectric-dependent PBE0, 6 runs (116 atoms): 326 to 582 s each on 16 vCPUs (AMD EPYC, Intel Xeon).", "melt and quench of the insulator on the channel with PET-MAD, 10 runs (293 atoms): 1,349 to 1,757 s each on 16 vCPUs (AMD EPYC, Intel Xeon).", "r²SCAN relaxation of the stack in the DFT code, 10 runs (383 atoms): 433 to 1,318 s each on 16 vCPUs (Intel Xeon)."]}